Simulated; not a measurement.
{"formula": "UMoB4", "space_group": "Cmmm", "property": "altermagnetism and spin splitting", "method": {"name": "r²SCAN", "program": "dft", "known_error": "Its classing of a given order agreed with a second analysis for all 137 antiferromagnets in our tests, so it is as sure as the calculated order and structure."}, "notes": ["The values leave out spin–orbit coupling.", "The remaining notes are on the crystal's structure and ground state.", "A partly filled 5f shell has several states in r²SCAN, and a calculation can end in one that is up to 0.1 eV per atom above the lowest, with another gap and another ranking of the magnetic orders. In our tests, r²SCAN's volumes for metals with moments on uranium ran from 4% too small to 7% too large.", "The moments on uranium are the spins alone, without the orbital moment, which opposes the spin and is usually as large or larger. The real moments on uranium, and their order, may be quite different, and in many such metals they vanish.", "DFT can miss strong correlation in the 5f bands of uranium, so the real states at the Fermi level may be quite different.", "r²SCAN can give a metal moments that are too large, or that the real one lacks, and can choose the wrong order."], "values": {"is_altermagnet": false, "largest_spin_moment_within_a_sphere_μB": 1.49}, "structure": {"cell": {"a": 7.329, "b": 9.377, "c": 3.687}, "sites": [["U", "4i", 0, 0.1995, 0], ["Mo", "4g", 0.3207, 0, 0], ["B", "4h", 0.1218, 0, 0.5], ["B", "4j", 0, 0.4072, 0.5], ["B", "8q", 0.2246, 0.3416, 0.5]], "relaxed_in": "r²SCAN", "starting_structure": "a calculated one from the Materials Project"}, "ground_state": {"method": "r²SCAN", "program": "dft", "energy_above_hull_meV_per_atom": 4, "magnetic_order": "antiferromagnetic"}, "notes_on_the_results": {"notes": ["In the calculated order, spins are opposed in all of the U–U pairs at 3.69 Å and in all at 3.74 Å. The real crystal's pattern can be another.", "It isn't an altermagnet, since a translation takes one spin's atoms to the other's, which makes the two spins' bands the same at every k-point. None of the orders that were searched is one."]}}